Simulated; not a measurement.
{"formula": "KSrAs", "space_group": "Pnma", "property": "band gap", "method": {"name": "HSE06, without phonons or spin–orbit coupling, but for the values that name the coupling", "program": "dft", "known_error": "In our tests on 150 semiconductors to which it gave 1 to 4 eV, HSE06 missed the measured gap by 0.3 eV on average, and was up to about 1 eV too narrow in ionic ones."}, "values": {"band_gap_eV": 1.96, "gap_type": "direct", "valence_top_at": "Γ", "conduction_bottom_at": "Γ", "least_direct_gap_eV": 1.96, "band_gap_with_spin_orbit_eV": 1.95}, "structure": {"cell": {"a": 8.516, "b": 5.184, "c": 9.069}, "sites": [["K", "4c", 0.0139, 0.25, 0.1745], ["Sr", "4c", 0.1538, 0.25, 0.5854], ["As", "4c", 0.2866, 0.25, 0.9031]], "relaxed_in": "r²SCAN+rVV10", "starting_structure": "a calculated one from the Open Quantum Materials Database"}, "ground_state": {"method": "r²SCAN+rVV10", "program": "dft", "energy_above_hull_meV_per_atom": 0, "band_gap_eV": 1.74, "magnetic_order": "none"}, "notes_on_the_results": {"notes": ["The gap with spin–orbit coupling is HSE06's, less the 0.01 eV that the coupling takes from the gap in r²SCAN on this structure.", "The remaining notes are on the crystal's structure and ground state.", "Only estimates put some other structures of this formula higher, so one may still be lower. They rest partly on stored DFT results in the DFT code's r²SCAN and the DFT code's r²SCAN+rVV10, shifted by a fit to the scale of the DFT code's r²SCAN+rVV10, and partly on a structure that a learned potential relaxed, and DFT didn't."]}, "run_times": {"this_property": ["HSE06 single point with band energies (12 atoms, 45 k-points, bands at 8 k-points): 29 s on 16 vCPUs (AMD EPYC).", "r²SCAN single point, 2 runs (12 atoms): 9 s (24 k-points) and 19 s (90 k-points) on 4 vCPUs (AMD EPYC).", "r²SCAN single point with band energies (12 atoms, 24 k-points, bands at 54 k-points): 11 s on 16 vCPUs (AMD EPYC).", "r²SCAN single point with band energies (12 atoms, 24 k-points, bands at 4 k-points): 11 s on 4 vCPUs (AMD EPYC).", "r²SCAN+SOC single point with band energies (12 atoms, 24 k-points, with a search for the band edges over many further k-points): 15 s on 16 vCPUs (AMD EPYC).", "Together these used 17 vCPU-minutes.", "Of these, the runs added for a study of the band edges with spin–orbit coupling (methods run: r²SCAN, r²SCAN+SOC) used 9.5 vCPU-minutes.", "A calculation may also rest on runs that weren't added for it."]}}